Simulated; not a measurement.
{"formula": "YAu8Zn4", "space_group": "I4/mmm", "property": "electric field gradients and quadrupole couplings", "method": {"name": "r²SCAN", "program": "dft", "known_error": "These runs use's own PAW data, which differ from the ground state's."}, "notes": ["The gradients are for atoms at rest. Vzz is the tensor's principal value of largest size. A coupling is the size of eQVzz/h, for the isotope's tabulated quadrupole moment Q (Stone, IAEA, INDC(NDS)-0833, 2021). A site's number counts its element's sites in the structure's order.", "Spin–orbit coupling is left out, which can move the gradients at and beside Au. In our tests it moved some heavy elements' by next to nothing, and Bi's in Bi₂Se₃ by over half."], "caution": "Some of these results are doubtful; see the notes after them.", "structure": {"cell": {"a": 9.179, "c": 5.359}, "sites": [["Y", "2a", 0, 0, 0], ["Au", "8i", 0.3314, 0, 0], ["Au", "8j", 0.2827, 0.5, 0], ["Zn", "8f", 0.25, 0.25, 0.25]], "relaxed_in": "r²SCAN", "starting_structure": "a calculated one from the Alexandria database"}, "values": {"sites": {"Y": {"Vzz_1e21_V_per_m2": 3.29, "asymmetry": 0.0}, "Au1": {"Vzz_1e21_V_per_m2": 10.0, "asymmetry": 0.01, "Vzz_axis": "at right angles to c (towards a neighbouring Y)", "isotope": "197Au", "quadrupole_coupling_size_MHz": 132, "highest_NQR_line_MHz": 66.2}, "Au2": {"Vzz_1e21_V_per_m2": -7.45, "asymmetry": 0.6, "Vzz_axis": "at right angles to c", "isotope": "197Au", "quadrupole_coupling_size_MHz": 98.6, "highest_NQR_line_MHz": 52.2}, "Zn": {"Vzz_1e21_V_per_m2": 2.65, "asymmetry": 0.73, "isotope": "67Zn", "quadrupole_coupling_size_MHz": 7.8, "highest_NQR_line_MHz": 2.16}}}, "ground_state": {"method": "r²SCAN", "program": "dft", "energy_above_hull_meV_per_atom": 1, "magnetic_order": "none"}, "notes_on_the_results": {"notes": ["At Au1, a coarser mesh of k-points changes the gradient by 6%.", "At Au2, a coarser mesh of k-points changes the gradient by 10%.", "By Löwdin's projections in the DFT code, Au1's d orbitals hold 9.77 electrons, and dxy + dx²−y² − (dxz + dyz)/2 − dz² is +0.02, with z along the axis of Vzz; Au2's d orbitals hold 9.75 electrons, and dxy + dx²−y² − (dxz + dyz)/2 − dz² is +0.02, with z along the axis of Vzz. These counts move charge from anions to cations, so they compare only between sites with like neighbours, and to about 0.03 electron. A positive imbalance makes Vzz more positive, but uneven p orbitals, which aren't counted, often outweigh it.", "The gradient at Au1 and Au2 is less sure than the known error says. Those of linear gold(I) were 11 to 38% too small, and those of square-planar gold(III) up to 1.9 mm/s off, most of all where the measured one is near zero.", "At Y and Zn, a coarser mesh of k-points may change the gradient by up to a quarter, or by 0.04 × 10²¹ V/m² where it is small."]}, "run_times": {"this_property": ["r²SCAN single point with electric field gradients (13 atoms, 864 k-points): 79 s on 4 vCPUs (Intel Xeon).", "r²SCAN single point with electric field gradients on a coarser k-mesh as a check (13 atoms, 384 k-points): 35 s on 4 vCPUs (Intel Xeon).", "r²SCAN single point (13 atoms, 384 k-points): 43 s on 4 vCPUs (AMD EPYC).", "Together these used 10 vCPU-minutes."]}}